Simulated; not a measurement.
{"formula": "LiCe2In3", "space_group": "P6_3/mmc", "property": "magnetic ground state among collinear orders", "method": {"name": "r²SCAN", "program": "dft", "known_error": "On compounds of Ce, Yb and the actinides in our tests, it told rightly whether a magnet has a net moment or is an antiferromagnet in 29 of 41, and gave moments to 30 of 43 that have no magnetic order. Its competing phases and elements may have used any of our builds. Put on one zero, their energies agreed within 0.13 meV per atom in nine of ten, but about one magnetic run in fifty ended in another state."}, "notes": ["The moments are spins alone, and a site's is that within a sphere whose radius is about 0.4 of its atom's shortest bond.", "r²SCAN leaves the 4f electron of trivalent Ce at the Fermi level, which can make an insulator a metal. A partly filled 4f shell has several states in r²SCAN, and a calculation can end in one that is up to 0.1 eV per atom above the lowest.", "r²SCAN can give a metal moments that are too large, or that the real one lacks, and can choose the wrong order.", "The moment on Ce is the spin alone, without the orbital moment, which opposes the spin and is usually larger."], "caution": "Some of these results are doubtful; see the notes after them.", "values": {"magnetic_order": "antiferromagnetic", "kind_of_order_is_decided_in_this_method": false, "net_moment_μB_per_formula_unit": 0.0, "site_moments_μB": {"Ce": [1.01, -1.01]}, "list_of_orders": [{"order": "spins opposed in none of the Ce–Ce pairs at 2.82 Å and 1/3 at 3.95 Å", "energy_meV_per_magnetic_atom": -5.1}, {"order": "spins opposed in none of the Ce–Ce pairs at 2.82 Å and 2/3 at 3.95 Å", "energy_meV_per_magnetic_atom": -0.6}, {"order": "parallel spins", "energy_meV_per_magnetic_atom": 0}, {"order": "spins opposed in none of the Ce–Ce pairs at 2.82 Å and half at 3.95 Å", "energy_meV_per_magnetic_atom": 4.0}, {"order": "the ground state's order (spins opposed in all of the Ce–Ce pairs at 2.82 Å and 1/3 at 3.95 Å)", "energy_meV_per_magnetic_atom": 15.2}]}, "structure": {"cell": {"a": 6.19, "c": 9.163}, "sites": [["Li", "2a", 0, 0, 0], ["Ce", "4f", "1/3", "2/3", 0.0827], ["In", "6h", 0.8306, 0.6612, 0.25]], "relaxed_in": "r²SCAN", "starting_structure": "a calculated one from the Open Quantum Materials Database"}, "ground_state": {"method": "r²SCAN", "program": "dft", "energy_above_hull_meV_per_atom": 0}, "notes_on_the_results": {"notes": ["By their coarse meshes of k-points, the list's energies can be several meV off.", "The magnetic order is undecided, since the lowest states are too close to rank with confidence. One of them has a net moment of 2.2 μB per formula unit, and the values are for another. Spins are opposed in all of the Ce–Ce pairs at 3.07 Å and in 1/3 at 3.88 Å. The spins form (102) layers 1.2 Å apart, three up and three down.", "This is the lowest state found from 12 collinear starts. The list's distances and energies, per Ce, are from rougher runs with fewer k-points, on the structure to which parallel spins first relaxed. With the two compared states relaxed and with the full k-points, this state lies 3.2 meV per Ce below parallel spins. The order that is lowest in the list ends 8.9 meV per Ce above this one. The list leaves out further states, from +9.3 up.", "This order ends lower than in the list, after a relaxation that strains the crystal by up to 2.5% and shifts atoms by up to 0.09 Å.", "Parallel spins gain 13.5 meV per Ce by a distortion that changes the crystal's symmetry, to which an opposed start led. Much of that gain may come from another filling of the f orbitals, and not from the atoms' moves. No other order was obtained there."]}}